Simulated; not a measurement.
{"formula": "Cu2V2O7", "space_group": "C2/c", "property": "band gap and magnetic moments under pressure", "method": {"name": "r²SCAN, from cells of slightly less and more volume with the shape and atoms relaxed, at 0 K", "program": "dft", "known_error": "In our tests of r²SCAN on nine mostly stiff crystals without moments, the gap's dE/d ln V was on average 1.0 eV from the measured one and its dE/dP 7 meV per GPa, though a soft crystal's error per GPa can be many times that, and those tests say nothing of a magnet's slopes."}, "notes": ["The remaining notes are on the crystal's structure and ground state.", "r²SCAN can choose the wrong magnetic order, or give one to a crystal that really has none."], "caution": "The crystal's structure or ground state is in some doubt; see the notes after the results.", "structure": {"cell": {"a": 7.75, "b": 7.951, "c": 10.087, "beta": 109.85}, "sites": [["Cu", "8f", 0.1888, 0.0714, 0.4856], ["V", "8f", 0.2211, 0.2799, 0.7861], ["O", "4e", 0, 0.6304, 0.25], ["O", "8f", 0.1236, 0.0899, 0.1026], ["O", "8f", 0.2261, 0.0955, 0.8633], ["O", "8f", 0.2396, 0.2511, 0.3731]], "relaxed_in": "r²SCAN", "starting_structure": "a measured one from the Crystallography Open Database"}, "values": {"gap_slope_with_pressure_meV_per_GPa": -37.2, "gap_slope_with_log_volume_eV": 2.57, "least_direct_gap_slope_with_log_volume_eV": 2.73, "log_moment_slope_with_log_volume": 0.0, "hydrostatic_bulk_modulus_GPa": 69.2}, "measured": ["Measured: bulk modulus 53.9 GPa (single crystal, single-crystal X-ray diffraction in helium)."], "ground_state": {"method": "r²SCAN", "program": "dft", "energy_above_hull_meV_per_atom": 0, "band_gap_eV": 1.36, "magnetic_order": "antiferromagnetic"}, "notes_on_the_results": {"notes": ["With 2% less and more volume (steps of 0.02 in ln V), and the shape and atoms relaxed, in the same magnetic order, the pressure changes by +1.52 and −1.24 GPa, which is a bulk modulus of 69.2 GPa. Each 1% of volume changes a by 0.72%, b by 0.17% and c by 0.10%, and the angles too.", "The r²SCAN gap changes by −49 meV when squeezed and by +54 meV when stretched, so dE/d ln V is 2.57 eV and dE/dP is −37.2 meV per GPa.", "The least direct gap changes by −51 meV when squeezed and by +58 meV when stretched, so its dE/d ln V is 2.73 eV and its dE/dP is −39.5 meV per GPa.", "The integral of the spin density's size, which is 0.17 μB per atom, changes by −0.01% when squeezed and by −0.02% when stretched, so d ln m/d ln V is 0.00.", "The remaining notes are on the crystal's structure and ground state.", "Without a U, the gap in r²SCAN of a compound with moments on an open d shell can be several times too narrow."]}, "run_times": {"this_property": ["r²SCAN relaxation in a fixed cell, 7 runs (22 atoms, 144 k-points, spin-polarised): from 2.3 min (5 steps) to 6.8 min (7 steps) on 16 vCPUs, summing to 27 min.", "r²SCAN single point with band energies, 3 runs (22 atoms, 144 k-points, spin-polarised): from 48 s (bands at 56 k-points) to 1.7 min (bands at 40 k-points) on 16 vCPUs, summing to 4.0 min.", "Together these used 8.2 vCPU-hours."]}}